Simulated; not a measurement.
{"formula": "Ca4ScS5", "space_group": "I4/mmm", "property": "Bader charges", "method": {"name": "r²SCAN, with Bader's analysis of the density", "program": "our DFT code", "known_error": "In our tests on over 100 crystals, our DFT code's and VASP's mean charges of an element differed by 0.01 e in the median, and by about 0.3 e at most, in perchlorates, where our DFT code's match a calculation with all the electrons."}, "notes": ["A Bader charge is not an oxidation state: in a salt it's usually smaller, and in an alloy it also counts how the atoms share the space.", "Our own script averages the atoms' charges, and gives any maximum of the density on a bond between two like atoms of a non-metal or metalloid to those atoms.", "Electrons between the atoms, as in an electride, count as an atom's unless the density has a maximum there."], "values": {"mean_charges_e": {"Ca": 1.49, "Sc": 1.71, "S": -1.53}, "mean_basin_volumes_Å3": {"Ca": 12.9, "Sc": 12.1, "S": 30.9}}, "structure": {"cell": {"a": 3.95, "c": 27.971}, "sites": [["Ca", "4e", 0, 0, 0.1987], ["Ca", "4e", 0, 0, 0.4023], ["Sc", "2a", 0, 0, 0], ["S", "2b", 0, 0, 0.5], ["S", "4e", 0, 0, 0.0948], ["S", "4e", 0, 0, 0.3009]], "relaxed_in": "r²SCAN", "starting_structure": "a calculated one from the Alexandria database"}, "ground_state": {"method": "r²SCAN", "program": "our DFT code", "energy_above_hull_meV_per_atom": 49, "magnetic_order": "none"}, "run_times": {"this_property": ["Our DFT code, r²SCAN single point with Bader charges (10 atoms, 400 k-points): 18 s on 4 vCPUs (AMD EPYC)."]}}